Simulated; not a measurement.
{"formula": "Ba3EuI8", "space_group": "I4/mmm", "property": "electric field gradients and quadrupole couplings", "method": {"name": "r²SCAN+rVV10", "program": "dft", "known_error": "In our tests on 74 crystals, none a known magnet or with a U, 83 quadrupole couplings lay typically 10% from the measured ones, but small ones can be far off, and in four salts with nearly degenerate d orbitals Fe's Mössbauer splittings were mostly 1.6 to 3 times too large."}, "notes": ["The gradients are for atoms at rest. Vzz is the tensor's principal value of largest size. A coupling is the size of eQVzz/h, for the isotope's tabulated quadrupole moment Q (Stone, IAEA, INDC(NDS)-0833, 2021). A site's number counts its element's sites in the structure's order.", "Spin–orbit coupling is left out, which can move the gradients at and beside Eu and I. In our tests it moved some heavy elements' by next to nothing, and Bi's in Bi₂Se₃ by over half.", "We haven't compared a gradient at Eu with measurement, so the known error doesn't cover it.", "The gradients are those of the magnetic state, whose order, uneven filling of the orbitals or slight distortion can give a site a gradient or an asymmetry that the structure's symmetry forbids. Where it makes a site's atoms differ, the largest is given. An NQR line leaves out the hyperfine field of that order, which would split it.", "The remaining notes are on the crystal's structure and ground state.", "r²SCAN can make the volume of a compound of divalent Eu 5% too small.", "r²SCAN puts europium's filled 4f states too high, so the real gap may be much wider than r²SCAN's.", "With spin–orbit coupling a gap in r²SCAN+rVV10 is usually too narrow, so it needn't be nearer the real one than the gap without.", "r²SCAN+rVV10 can choose the wrong magnetic order, or give one to a crystal that really has none."], "caution": "The crystal's structure or ground state is in some doubt; see the notes after the results.", "structure": {"cell": {"a": 8.161, "c": 16.313}, "sites": [["Ba", "2a", 0, 0, 0], ["Ba", "4d", 0, 0.5, 0.25], ["Eu", "2b", 0, 0, 0.5], ["I", "16m", 0.2449, 0.2449, 0.3774]], "relaxed_in": "r²SCAN+rVV10", "starting_structure": "a calculated one from the Alexandria database"}, "values": {"sites": {"Ba1": {"Vzz_1e21_V_per_m2": 0.85, "asymmetry": 0.0, "isotope": "137Ba", "quadrupole_coupling_size_MHz": 4.87, "highest_NQR_line_MHz": 2.44}, "Ba2": {"Vzz_1e21_V_per_m2": -0.4, "asymmetry": 0.0, "isotope": "137Ba", "quadrupole_coupling_size_MHz": 2.3, "highest_NQR_line_MHz": 1.15}, "Eu": {"Vzz_1e21_V_per_m2": 0.007, "asymmetry": 0.0, "isotope": "151Eu", "quadrupole_coupling_size_MHz": 0.155, "highest_NQR_line_MHz": 0.047}, "I": {"Vzz_1e21_V_per_m2": 3.38, "asymmetry": 0.12, "Vzz_axis": "towards a neighbouring Eu", "isotope": "127I", "quadrupole_coupling_size_MHz": 56.3, "highest_NQR_line_MHz": 16.8}}}, "ground_state": {"method": "r²SCAN+rVV10", "program": "dft", "energy_above_hull_meV_per_atom": 48, "magnetic_order": "ferromagnetic", "kind_of_order_is_decided_in_this_method": false}, "notes_on_the_results": {"notes": ["Among the atoms of I, Vzz lies along 4 different directions.", "By Löwdin's projections, I's p orbital along the axis of Vzz holds 1.79 electrons, and the two across it 1.80 each on average. These counts move charge from anions to cations, so they compare only between sites with like neighbours, and to about 0.03 electron. In our tests an imbalance of under 0.2 electron followed the gradient poorly.", "The remaining notes are on the crystal's structure and ground state.", "The magnetic order is undecided, since the lowest states are too close to rank with confidence. The spins lie 8.2 Å or more apart and hardly couple, so they would be paramagnetic at all but the lowest temperatures.", "The gap depends on the order: in r²SCAN+rVV10 and on the same k-points, another state, with opposed spins and no net moment, has a gap that is 0.10 eV wider."]}, "run_times": {"this_property": ["r²SCAN+rVV10 single point with electric field gradients (12 atoms, 128 k-points, spin-polarised): 82 s on 16 vCPUs (Intel Xeon).", "r²SCAN+rVV10 single point (12 atoms, 128 k-points, spin-polarised): 1.8 min on 16 vCPUs (Intel Xeon).", "Together these used 50 vCPU-minutes."]}}